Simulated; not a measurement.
{"formula": "Mg2Ag9Al4", "space_group": "P-3m1", "property": "optical response and colour of a metal", "method": {"name": "r²SCAN", "program": "dft", "known_error": "In our tests on 21 metals, its reflectance near 633 nm missed the measured one by 4 percentage points in the median, but by 19 to 28 in copper, TiN and AuAl₂, and in an earlier test by 38 in VN."}, "notes": ["The spectrum is that of independent particles, without local fields or spin–orbit coupling. The free electrons' damping isn't calculated, but taken as 0.1 eV. The transitions between bands are smeared by 0.1 eV, and their lifetimes, which would smooth peaks and dips, are left out.", "A reflectance is a flat surface's at normal incidence, and the colour is that of its mirror reflection in daylight. They and ε are means over polarisations. The film is free-standing and has that mean ε, and the sunlight is AM1.5G. The sphere is far smaller than the wavelength, and a value for a range is a mean over photon energy. The dip is the lowest clear local minimum from 390 to 750 nm, and its place is only rough.", "r²SCAN puts the filled d bands of Ag too high, so any transitions from them begin too low, in a true metal by some tenths of an eV.", "The lowest plasmon is taken as the first energy at which ε₁ rises through zero with an ε₂ under 2, or under 5 if that zero is sharp. The strongest peak of energy loss can lie far higher. Over 8 eV ε₁ often grazes zero, so the plasmon can be many eV wide, and another zero could have counted. Its energy hasn't been tested against measurement."], "values": {"unscreened_plasma_energy_of_free_electrons_eV": 7.46, "least_unscreened_plasma_energy_over_polarisations_eV": 7.22, "polarisation_of_plasmon_and_onset": "none, as they are those of the mean ε", "lowest_plasmon_eV": 10.42, "interband_onset_eV": null, "reflectance_percent": {"450 nm": 65, "550 nm": 63, "633 nm": 60, "650 nm": 60}, "permittivity_at_633_nm": {"ε1": -6.2, "ε2": 17}, "dip_in_reflectance": {"wavelength_nm": 650, "reflectance_percent": 60}, "interband_ε2": {"0.5 eV": 41, "0.75 eV": 19, "1 eV": 15, "1.25 eV": 14, "1.5 eV": 15, "2 eV": 17, "3 eV": 12, "5 eV": 3.0}, "plasmonic_quality_−ε1/ε2_at_633_nm": 0.36, "colour_CIELAB": {"L*": 83, "a*": -1, "b*": -2, "C*": 3}, "sunlight_absorbed_by_an_opaque_piece_percent": 27, "daylight_through_a_10_nm_film_percent": 22, "width_of_hyperbolic_range_eV": 0.0, "absorption_of_a_small_sphere_in_water_um2_per_um3": {"400 to 700 nm": 15, "700 to 1350 nm": 4.3}, "mean_interband_ε2_from_800_to_2500_nm": 18}, "structure": {"cell": {"a": 4.566, "c": 14.15}, "sites": [["Mg", "2d", "1/3", "2/3", 0.2637], ["Ag", "1a", 0, 0, 0], ["Ag", "2c", 0, 0, 0.1931], ["Ag", "2c", 0, 0, 0.3909], ["Ag", "2d", "1/3", "2/3", 0.0688], ["Ag", "2d", "1/3", "2/3", 0.4618], ["Al", "2d", "1/3", "2/3", 0.6513], ["Al", "2d", "1/3", "2/3", 0.8654]], "relaxed_in": "r²SCAN", "starting_structure": "a calculated one from the Alexandria database"}, "ground_state": {"method": "r²SCAN", "program": "dft", "energy_above_hull_meV_per_atom": 66, "magnetic_order": "none"}, "notes_on_the_results": {"notes": ["The free electrons' plasma energy is 7.46 eV (7.6 across c and 7.2 along c). With the transitions between bands, the lowest plasmon lies at 10.42 eV, where the mean ε₁ rises through zero and ε₂, with the free electrons' part, is 1.6.", "Up to 8 eV, the mean ε₂ of the transitions between bands has a local peak of 18 at 2.2 eV. It is already over 1 at 0.3 eV, the lowest energy that is looked at, so no onset is given. A clear window, in which it stays under 1 just above the plasmon, is looked for only where the plasmon lies under 5 eV.", "At 633 nm, depending on the polarisation, it reflects 62% across c and 56% along c, a contrast of 6 points.", "The absorption of a small sphere of it in water has no strong, clear peak between 0.5 and 5 eV, but rises to 171 μm² per μm³ by 5 eV. The sphere's plasmon needs ε₁ near −3.5 and a small ε₂."]}, "run_times": {"this_property": ["r²SCAN single point with independent-particle optics (15 atoms, 225 k-points, 180 bands, k·p interpolation between the k-points): 2.6 min on 4 vCPUs (Intel Xeon)."]}}